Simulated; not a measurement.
{"formula": "Na5VCl8", "space_group": "Cmmm", "property": "relaxed structure and formation energy", "method": {"name": "r²SCAN+U+rVV10 (U = 1 eV on V)", "program": "dft", "known_error": "On oxides and halides with a U in our tests, it missed measured formation enthalpies by 0.03 eV per atom and volumes by 2% on average. Its competing phases and elements may have used any of our builds. Put on one zero, their energies agreed within 0.13 meV per atom in nine of ten, but about one magnetic run in fifty ended in another state."}, "notes": ["A learned potential took the relaxation's first steps, and DFT finished it. No distortion of lower symmetry was looked for, except any that an order of spins or orbitals brings, so the crystal may be unstable against one.", "The hull is built from a list of measured and predicted phases of these elements, in the same method. Most of those were relaxed by a learned potential and then loosely by DFT, which in a few left the potential's cell as it was.", "The energies of the metals with a U, and of O₂, F₂ and Cl₂, each have a shift that is fitted to measured formation enthalpies.", "A label such as Na1 counts that element's sites, in the structure's order.", "The formation energy is relative to bcc Na, V's fitted energy and Cl₂'s fitted energy.", "Our list of phases has no other structure of this formula, so none was compared.", "In our tests on five chlorides and bromides, the gap in r²SCAN with a U was up to 1.5 eV too narrow.", "r²SCAN+U+rVV10 can choose the wrong magnetic order, or give one to a crystal that really has none."], "caution": "Some of these results are doubtful; see the notes after them.", "values": {"formation_energy_eV_per_atom": -1.914, "energy_above_hull_meV_per_atom": 7, "band_gap_eV": 1.64, "gap_is_direct": false, "least_direct_gap_eV": 1.65, "density_g_per_cm3": 2.24, "volume_Å3_per_atom": 23.81, "magnetic_order": "ferromagnetic", "kind_of_order_is_decided_in_this_method": false, "net_moment_μB_per_formula_unit": 2.0, "dimensions_of_bonding": 3, "is_polar": false, "nearest_neighbours_Å": {"V–Cl": 2.38, "Na–Cl": 2.72}, "neighbours": {"Na1": "6 Cl (2 at 2.72 and 4 at 2.80 Å) [NaCl₆ octahedron, angles 75 to 105°]", "Na2": "6 Cl (2 at 2.72 and 4 at 2.79 Å) [NaCl₆ octahedron, angles 76 to 99°]", "V": "6 Cl (4 at 2.38 and 2 at 2.46 Å) [VCl₆ octahedron]", "Cl1": "5 Na at 2.72 Å", "Cl2": "1 V at 2.46 Å and 4 Na at 2.79 Å", "Cl3": "1 V at 2.38 Å and 3 Na (2 at 2.79 and 1 at 2.80 Å)"}, "shortest_distances_of_other_pairs_Å": {"Na–Na": 3.82, "Na–V": 3.91}, "lowest_mixture_of_other_formulas": [{"formula": "NaCl", "space_group": "Fm-3m", "share_of_atoms": 0.714, "formation_energy_eV_per_atom": -2.091, "structure_is_from": "the Materials Project"}, {"formula": "VCl3", "space_group": "P-1", "share_of_atoms": 0.286, "formation_energy_eV_per_atom": -1.498, "structure_is_from": "the Materials Project"}], "energy_above_that_mixture_meV_per_atom": 7}, "structure": {"cell": {"a": 7.731, "b": 11.037, "c": 7.814}, "sites": [["Na", "2a", 0, 0, 0], ["Na", "8m", 0.25, 0.25, 0.2447], ["V", "2d", 0, 0, 0.5], ["Cl", "4i", 0, 0.2464, 0], ["Cl", "4j", 0, 0.2225, 0.5], ["Cl", "8o", 0.2195, 0, 0.2856]], "relaxed_in": "r²SCAN+U+rVV10 (U = 1 eV on V)", "before_relaxation": {"source": "a calculated one, made by putting other elements into a structure from the Materials Project or the Crystallography Open Database and relaxing it with the learned potential PET-OMat", "space_group": "Cmmm", "cell": {"a": 7.966, "b": 11.259, "c": 8.017}, "sites": [["Na", "2a", 0, 0, 0], ["Na", "8m", 0.25, 0.25, 0.2436], ["V", "2d", 0, 0, 0.5], ["Cl", "4i", 0, 0.2453, 0], ["Cl", "4j", 0, 0.2173, 0.5], ["Cl", "8o", 0.2139, 0, 0.2893]]}}, "notes_on_the_results": {"notes": ["Another state ties with parallel spins, which are shown by convention.", "The lowest orders that were compared lie within 1 meV per magnetic atom of each other, so in this method the crystal would order only below about 10 K, if at all, unless other pairs of spins couple more strongly.", "Through its 6 Cl, Na1 shares edges with 8 Na and 2 V. Through its 6 Cl, Na2 shares edges with 6 Na and 2 V, and corners with 6 Na (Na–Cl–Na 164 to 178°). Through its 6 Cl, V shares edges with 10 Na.", "The magnetic order is undecided, since the lowest states are too close to rank with confidence.", "The gap depends on the order: in r²SCAN+U+rVV10 and on the same k-points, another state, with opposed spins and no net moment, has a gap that is 0.11 eV wider.", "Occupations of the d shells' natural orbitals, out of 1 for each spin, with U = 1 eV on V: V, majority 0.99 × 2, 0.34, 0.24, 0.13 and minority 0.25, 0.21, 0.09, 0.06 × 2.", "The electrons with a U may settle in several states, and this is the lowest that a search found in this cell.", "The band gap is indirect, from the zone-boundary point k = (0, 1, 0.5) to Γ. Both edges of the gap belong to the majority spin. The least direct gap within one spin lies at the zone-boundary point k = (0, 1, 0). Here k is in the reciprocal axes of the conventional cell."]}, "run_times": {"relaxation_and_ground_state": ["The learned potential PET-OMat, first guess at the structure, which DFT may not use (14 atoms): 8 s on 4 vCPUs (Intel Xeon).", "r²SCAN+U+rVV10 single point, 9 runs (14 atoms): from 10 s (16 k-points, spin-polarised, light settings) to 27 s (36 k-points, spin-polarised) on 4 vCPUs (Intel Xeon), summing to 2.8 min.", "r²SCAN+U+rVV10 single point, 8 runs (spin-polarised): from 6 s (28 atoms, 18 k-points, light settings) to 27 s (28 atoms, 72 k-points) on 16 vCPUs, summing to 93 s.", "r²SCAN+U+rVV10 search for the lowest filling of the orbitals, 2 runs (14 atoms, 8 k-points, spin-polarised, light settings): 26 s to 2.1 min each on 4 vCPUs (Intel Xeon).", "r²SCAN+U+rVV10 relaxation (14 atoms, 36 k-points, spin-polarised, 5 steps): 18 s on 16 vCPUs (Intel Xeon).", "r²SCAN+U+rVV10 single point with band energies, 2 runs (14 atoms, 144 k-points, spin-polarised): 17 s (bands at 55 k-points) and 32 s (bands at 20 k-points) on 16 vCPUs (Intel Xeon).", "Together these used 65 vCPU-minutes."]}}